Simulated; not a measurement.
{"formula": "Rb2HgPuCl6", "space_group": "P-1", "property": "band gap", "method": {"name": "HSE06, without phonons or spin–orbit coupling", "program": "dft", "known_error": "We have no test on such magnets, and in our tests on four magnetic dioxides of actinides HSE06 missed the measured gap by 0.3 eV on average."}, "notes": ["The least direct gap is taken within one spin.", "Spin–orbit coupling, which is left out, splits a partly filled f shell, and may change this gap markedly.", "Coordinates of k are in the reciprocal axes of the conventional cell.", "The remaining notes are on the crystal's structure and ground state.", "A partly filled 5f shell has several states in r²SCAN, and a calculation can end in one that is up to 0.1 eV per atom above the lowest, with another gap and another ranking of the magnetic orders. An order of the 5f electrons can distort a crystal far more here than it really does: in our tests it strained a cubic one by 3.5%.", "r²SCAN puts the filled 5f levels of plutonium too high and the empty ones too low, so the real gap may be much wider than r²SCAN's, as it was by 1.5 to 2 eV in our tests of three dioxides.", "r²SCAN+rVV10 can choose the wrong magnetic order, or give one to a crystal that really has none."], "caution": "The crystal's structure or ground state is in some doubt; see the notes after the results.", "values": {"band_gap_eV": 1.21, "gap_type": "indirect", "valence_top_at": "zone-boundary point k = (0, 0.5, 0)", "conduction_bottom_at": "zone-boundary point k = (0.5, 0, 0.5)", "least_direct_gap_eV": 1.28, "least_direct_gap_at": "zone-boundary point k = (0.5, 0, 0)", "band_gap_with_spin_orbit_eV": null}, "structure": {"cell": {"a": 6.98, "b": 7.146, "c": 8.083, "alpha": 71.85, "beta": 71.42, "gamma": 62.15}, "sites": [["Rb", "2i", 0.2142, 0.2052, 0.252], ["Hg", "1a", 0, 0, 0], ["Pu", "1h", 0.5, 0.5, 0.5], ["Cl", "2i", 0.1517, 0.6543, 0.3685], ["Cl", "2i", 0.3231, 0.3083, 0.8018], ["Cl", "2i", 0.3299, 0.8501, 0.6244]], "relaxed_in": "r²SCAN+rVV10", "starting_structure": "a calculated one from the Alexandria database"}, "ground_state": {"method": "r²SCAN+rVV10", "program": "dft", "energy_above_hull_meV_per_atom": 136, "band_gap_eV": 0.49, "band_gap_with_spin_orbit_eV": 0.64, "magnetic_order": "ferromagnetic", "kind_of_order_is_decided_in_this_method": false}, "notes_on_the_results": {"notes": ["Both edges belong to the majority spin.", "HSE06 with spin–orbit coupling isn't set up here for magnets. The change that the coupling makes in r²SCAN+rVV10 would leave a gap of 1.36 eV, but what it does to this partly filled shell there needn't hold in HSE06.", "The remaining notes are on the crystal's structure and ground state.", "The crystal's relaxation began in space group R3 with 10 atoms in the primitive cell, and didn't keep that symmetry.", "The ground state's moments on plutonium are the spins alone, without the orbital moments that spin–orbit coupling brings. The real moments on plutonium, and their order, may be quite different, or they may vanish.", "The magnetic order is undecided, since the lowest states are too close to rank with confidence.", "The gap depends on the order: in r²SCAN+rVV10 and on the same k-points, another state, with opposed spins and no net moment, has a gap that is 0.09 eV wider."]}, "run_times": {"this_property": ["HSE06 single point with band energies, 2 runs (10 atoms, 3×3×3 k-mesh, bands at 7 k-points, spin-polarised): 8.0 to 13 min each on 16 vCPUs (Intel Xeon).", "PBEsol+U single point, 2 runs (10 atoms, 12 k-points, spin-polarised): 31 to 32 s each on 4 vCPUs (Intel Xeon).", "PBEsol+U search for the lowest filling of the orbitals (10 atoms, 12 k-points, spin-polarised, light settings): 3.3 min on 4 vCPUs (Intel Xeon).", "Together these used 5.8 vCPU-hours."]}}